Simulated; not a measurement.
{"formula": "La2Ag2O2TeS", "space_group": "P4mm", "property": "band gap under pressure", "method": {"name": "r²SCAN, from cells of slightly less and more volume with the shape and atoms relaxed, at 0 K", "program": "dft", "known_error": "In our tests of r²SCAN on nine mostly stiff crystals without moments, the gap's dE/d ln V was on average 1.0 eV from the measured one and its dE/dP 7 meV per GPa, though a soft crystal's error per GPa can be many times that."}, "notes": ["The slopes leave out spin–orbit coupling, which can change them.", "The remaining notes are on the crystal's structure and ground state.", "r²SCAN puts Cu's and Ag's filled d levels too high, so such a compound's gap is typically 0.6 to 1.1 eV too narrow, and can close.", "With spin–orbit coupling a gap in r²SCAN is usually too narrow, so it needn't be nearer the real one than the gap without."], "values": {"gap_slope_with_pressure_meV_per_GPa": 40.8, "gap_slope_with_log_volume_eV": -2.91, "least_direct_gap_slope_with_log_volume_eV": -2.91, "hydrostatic_bulk_modulus_GPa": 71.4}, "structure": {"cell": {"a": 4.154, "c": 9.546}, "sites": [["Ag", "2c", 0.5, 0, 0], ["La", "1a", 0, 0, 0.3389], ["La", "1b", 0.5, 0.5, 0.589], ["O", "2c", 0.5, 0, 0.4658], ["Te", "1a", 0, 0, 0.7891], ["S", "1b", 0.5, 0.5, 0.1791]], "relaxed_in": "r²SCAN", "starting_structure": "a calculated one from the Open Quantum Materials Database"}, "ground_state": {"method": "r²SCAN", "program": "dft", "energy_above_hull_meV_per_atom": 39, "band_gap_eV": 1.54, "band_gap_with_spin_orbit_eV": 1.37, "magnetic_order": "none"}, "notes_on_the_results": {"notes": ["With 2% less and more volume (steps of 0.02 in ln V), and the shape and atoms relaxed, the pressure changes by +1.49 and −1.36 GPa, which is a bulk modulus of 71.4 GPa. Each 1% of volume changes a by 0.23% and c by 0.54%.", "The r²SCAN gap changes by +58 meV when squeezed and by −59 meV when stretched, so dE/d ln V is −2.91 eV and dE/dP is 40.8 meV per GPa.", "The gap stays direct, so the least direct gap has nearly the same slope."]}, "run_times": {"this_property": ["r²SCAN relaxation in a fixed cell, 5 runs (8 atoms, 256 k-points): from 25 s (2 steps) to 40 s (4 steps) on 4 vCPUs (AMD EPYC), summing to 2.6 min.", "r²SCAN single point with band energies, 3 runs (8 atoms, 64 k-points, bands at 30 k-points): 16 to 20 s each on 4 vCPUs (AMD EPYC), summing to 55 s.", "Together these used 14 vCPU-minutes."]}}